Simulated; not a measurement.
{"formula": "TlAuCl4", "space_group": "C2/c", "property": "large polarons", "method": {"name": "r²SCAN+rVV10, by Fröhlich's model and Feynman's solution of it, from the band masses, the Born charges and the vibrations at Γ, with the response to a field in r²SCAN", "program": "dft", "known_error": "In our tests on six simple semiconductors and halides, the electrons' coupling lay within 20% of the value that follows from measurements in five (listed by Devreese, arXiv:cond-mat/0004497) and was half of it in CuCl (whose measured phonon we took from memory), and holes, edges of d or f bands and compounds of Pb, Bi or Po weren't tested."}, "notes": ["Spin–orbit coupling is left out. Where an edge is made of the levels of Tl or Au, other than s levels, it can change that carrier's mass severalfold, and the other values change with the mass.", "Masses are in electron masses, at the polar phonons' energy from each band edge, and α is the Fröhlich coupling. The model leaves out short-range forces, which can trap a carrier whatever its α.", "Here k is in the reciprocal vectors of the cell that is given.", "The remaining notes are on the crystal's structure and ground state.", "In our tests on compounds of Rh, Ir, Pd, Pt or Au with oxygen or a halogen, the gap in r²SCAN+rVV10 was typically 30 to 50% narrower than HSE06's, which may itself be too wide."], "caution": "Some of these results are doubtful; see the notes after them.", "structure": {"cell": {"a": 11.974, "b": 5.681, "c": 9.704, "beta": 100.42}, "sites": [["Tl", "4e", 0, 0.2348, 0.25], ["Au", "4c", 0.25, 0.25, 0], ["Cl", "8f", 0.0569, 0.2568, 0.9276], ["Cl", "8f", 0.2307, 0.0571, 0.6495]], "relaxed_in": "r²SCAN+rVV10", "starting_structure": "a measured one from the Crystallography Open Database"}, "values": {"electron_frohlich_coupling": null, "electron_polaron_binding_meV": null, "electron_polaron_mass_m_e": null, "hole_frohlich_coupling": null, "hole_polaron_binding_meV": null, "hole_polaron_mass_m_e": null, "mean_longitudinal_polar_phonon_meV": null}, "ground_state": {"method": "r²SCAN+rVV10", "program": "dft", "energy_above_hull_meV_per_atom": 0, "magnetic_order": "none"}, "notes_on_the_results": {"notes": ["A polar vibration is so soft that the coupling depends on small errors in the forces. The lowest polar one lies at 30 cm⁻¹, and its kinetic energy is 59% Au and 41% Cl. Adding (2.5 meV)² to the square of each vibration's energy changes the coupling by more than our limit of 8%.", "ε∞ is 4.18 and ε₀ is 9.04, and 1/ε∞ − 1/ε₀, as a mean over directions, is 0.129. The longitudinal polar modes that screen most lie between 7 and 21 meV. One mean stands for them only roughly. Of all this, only ε∞ counts as a value.", "Electrons, at the zone-boundary point k = (1, 0, 0): the conductivity mass is 2.2, and α uses ⟨√m⟩² = 3.1. Summed over the polar modes, α is 8.84, and with a mean phonon of 10 meV the length √(ħ/2mω) is 11.3 Å. The polaron is bound by 110 meV, and its mass is 1200. With the band's anisotropy, the coupling is taken to add to the polaron's mass as α = 13.76 would in a round band. By direction and band, the masses run from about 0.87 to 21 or more, so one mass stands for them only roughly. The polaron's binding and mass are unsure, since so strongly coupled a carrier may well trap itself and hop, which a large polaron's model doesn't describe. None of these numbers for the electrons counts as a value, since they rest on that soft vibration.", "Holes, at the zone-boundary point k = (1, 0, 0): the conductivity mass is 2.1, and α uses ⟨√m⟩² = 2.7. Summed over the polar modes, α is 8.31, and with a mean phonon of 10 meV the length √(ħ/2mω) is 12.1 Å. The polaron is bound by 99.3 meV, and its mass is 450. With the band's anisotropy, the coupling is taken to add to the polaron's mass as α = 11.34 would in a round band. By direction and band, the masses run from about 0.97 to 11 or more, so one mass stands for them only roughly. The polaron's binding and mass are unsure, since so strongly coupled a carrier may well trap itself and hop, which a large polaron's model doesn't describe. None of these numbers for the holes counts as a value, since they rest on that soft vibration."]}, "run_times": {"this_property": ["r²SCAN+rVV10 finite-difference Γ-point phonons with their ground state (12 atoms, 50 k-points): 62 s on 16 vCPUs (AMD EPYC).", "r²SCAN DFPT permittivity and Born charges with their ground state (12 atoms, 50 k-points, further k-points of its own for the field's response): 16 s on 16 vCPUs (AMD EPYC).", "r²SCAN+rVV10 single point with band energies (12 atoms, 30 k-points, bands at 105 k-points): 13 s on 16 vCPUs (AMD EPYC).", "Together these used 24 vCPU-minutes."]}}